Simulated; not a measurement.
{"formula": "SrCa2SnTe4", "space_group": "P2/m", "property": "Mössbauer parameters", "of": {"nucleus": "119Sn"}, "method": {"name": "r²SCAN+rVV10", "program": "dft", "known_error": "In our tests its isomer shifts missed 27 measured ones by 0.12 mm/s on average, and its splittings were typically a quarter off, and too large for tin(II)."}, "notes": ["The parameters are for atoms at rest. Velocities are for the γ ray of 23.87 keV. The splitting has the sign of eQVzz, for the excited level's tabulated quadrupole moment Q of −132 mb (Stone, IAEA, INDC(NDS)-0833, 2021).", "The isomer shift is against CaSnO₃ or SnO₂, from the density at the nucleus by a straight line that is fitted to the measured shifts of 27 sites. How well it ranks similar crystals hasn't been tested.", "Spin–orbit coupling is left out, which can move the gradients at and beside Sn and Te. In our tests it moved some heavy elements' by next to nothing, and Bi's in Bi₂Se₃ by over half.", "The remaining notes are on the crystal's structure and ground state.", "The gap in r²SCAN+rVV10 is typically 20 to 30% too narrow, by our tests."], "structure": {"cell": {"a": 7.885, "b": 4.548, "c": 7.912, "beta": 109.41}, "sites": [["Sr", "1a", 0, 0, 0], ["Ca", "1f", 0, 0.5, 0.5], ["Ca", "1g", 0.5, 0, 0.5], ["Sn", "1e", 0.5, 0.5, 0], ["Te", "2m", 0.2536, 0, 0.7444], ["Te", "2n", 0.2584, 0.5, 0.2593]], "relaxed_in": "r²SCAN+rVV10", "starting_structure": "a calculated one from the Alexandria database"}, "values": {"sites": {"Sn": {"isomer_shift_mm_per_s": 3.84, "quadrupole_splitting_mm_per_s": 0.07, "Vzz_1e21_V_per_m2": -0.79, "asymmetry": 0.2, "Vzz_axis": "along b"}}}, "ground_state": {"method": "r²SCAN+rVV10", "program": "dft", "energy_above_hull_meV_per_atom": 35, "magnetic_order": "none"}, "notes_on_the_results": {"notes": ["By Löwdin's projections, Sn's valence shell holds 1.94 s and 1.75 p electrons, of which the p orbital along the axis of Vzz holds 0.59 electrons, and the two across it 0.58 each on average. These counts move charge from anions to cations, so they compare only between sites with like neighbours, and to about 0.03 electron. In our tests an imbalance of under 0.2 electron followed the gradient poorly. In a few test crystals an s electron was worth about +3.6 mm/s of shift, and a p electron −0.4."]}, "run_times": {"this_property": ["r²SCAN+rVV10 single point with electric field gradients (8 atoms, 128 k-points): 19 s on 4 vCPUs (AMD EPYC).", "r²SCAN+rVV10 single point (8 atoms, 128 k-points): 26 s on 4 vCPUs (AMD EPYC).", "Together these used 3.0 vCPU-minutes."]}}